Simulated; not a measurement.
{"material": "amorphous La₂Si₂O₇", "defect": "interstitial Cu", "method": "These results are calculated by density functional theory, in the hybrid HSE06 unless a key names another functional. The film is modelled by 6 periodic cells, with no surface, which were chosen from 8 for a low energy, a wide gap and few dangling bonds. First the learned potential PET-MAD-S 1.6 quenched them from the melt at about 70 K/ps, with springs to keep hot anions from pairing. r²SCAN then aged each by keeping whichever of over 100 local disturbances lowered it, and r²SCAN+rVV10 relaxed it to zero stress. Plain r²SCAN then relaxed its atoms once more. Each site is a random hollow of a cell. The film only relaxes about the defect, and isn't melted or annealed with it, so an impurity that was there during growth may be bonded otherwise. The search can move the defect by a bond or more, and to another place at each charge. Our plane-wave PAW DFT code relaxed each charge at fixed volume and spin, first in r²SCAN (500 eV) from distorted starts and from the neighbouring charges' structures, and then in HSE06 (450 eV) from the best of those, at Γ. Spin–orbit coupling and zero-point motion are left out. Charged cells have Kumagai and Oba's correction, and vertical levels that of Gake et al., both in our own code, with the film's dielectric constants from perturbation theory in r²SCAN, at Γ in one to three of its cells.", "known_error": "In our tests, mostly on vacancies, H and main-group guests in oxides and nitrides, a site's thermodynamic level in HSE06 moved by 0.05 eV in VASP at the same structures (root mean square), by 0.2 in a cell four times as large, and by 0.2 with 60% more starts, which moved a mean of six sites by 0.1. Most hardly moved, and a few by 1 eV or more. Those starts moved HSE06's vertical levels by 0.4 eV, and formation energies in both HSE06 and r²SCAN by 0.2, apart from two sites in Si₃N₄. Where we compared them, HSE06's gaps of such cells lay from about 1.5 eV under measured ones (SiO₂ and AlN) to about 1 over (Nb₂O₅), so whether a level near an edge is in a real film's gap isn't settled.", "check_against_measurements": "In HSE06, eleven vertical levels in amorphous oxides were 0.9 eV from measured absorption, photoemission and detrapping energies (root mean square), which misses our bar of 0.6, though an absorption also has the attraction that these leave out. The error in a change was 1.2 eV, against 2.1 for predicting none. HSE06's thermodynamic levels in two silicate glasses failed against redox potentials in melts: under 80% of pairs were in order, and changes were worse than predicting none. A melt compensates each charge and these cells don't, and the errors follow the defect's charge, by about 1 eV for each unit.", "warnings": [], "definitions": "A level is the Fermi level at which two relaxed charges are equal in energy, whatever barrier lies between them. A vertical level keeps the atoms of its first charge, and has no attraction between electron and hole. Each method's edges are its own highest filled and lowest empty levels of the same cell with nothing added. They can be tail states, and they and the film's own traps can lie on the miscoordinated atoms that a fast quench leaves. U is the level at which a charge gains an electron less that at which it loses one. It is given only at sites where every carrier is on or beside the defect, and the spin on the Cu changes in both steps with no bond between anions made or broken, so its mean needn't be the difference of the mean levels. A carrier counts as spread if under about half of it lies in a sphere of 15 atoms' volume. So small a cell can't hold a shallow, hydrogen-like state. A state with no unpaired electron is spin-restricted. Each method has its own state of each charge, which is the lowest that it found, except that one with a spread carrier has to be 0.7 eV lower to count, and one with a carrier trapped elsewhere 0.5 eV. Charges that weren't tried can be lower, as the film itself can trap further carriers. A bond is any contact within 0.45 Å of the covalent radii's sum that no third atom bridges at over 80°. Formation energies have the Fermi level at the method's own valence edge, and exchange atoms with fcc Cu. They leave out what the glass itself gained, where undoing the defect shows a gain. If the Cu held all the change, its formal valence would be the charge. An atom's spin or share is that in its Voronoi cell.", "charges_tried": ["+3", "+2", "+1", "0", "−1"], "site": "6 of 6", "place_angstrom": [4.65, 7.92, 11.11], "the_host_cells_atoms_by_number_of_bonds_in_r2scan": {"La": {"6": 3, "7": 9, "8": 8}, "O": {"2": 5, "3": 45, "4": 20}, "Si": {"4": 20}}, "structure_before_relaxing_made_from_the_r2scan_host": {"lattice_angstrom": [[11.977, -0.311, 0.285], [-0.309, 11.547, -0.32], [0.277, -0.315, 11.584]], "positions_angstrom": {"La1": [6.48, 7.74, 9.42], "La2": [6.66, 2.02, 5.07], "La3": [6.73, 9.96, 1.28], "La4": [5.47, 8.17, 4.59], "La5": [9.79, 0.38, -0.18], "La6": [0.75, 9.2, 0.28], "La7": [9.28, 1.43, 8.03], "La8": [9.36, 7.27, 3.29], "La9": [0.95, -0.21, 9.03], "La10": [10.35, 4.17, 1.32], "La11": [0.18, 10.12, 3.99], "La12": [3.38, 5.8, 7.99], "La13": [4.55, 1.27, 8.06], "La14": [1.19, 6.81, 2.99], "La15": [9.71, 8.81, 7.21], "La16": [10.14, 1.26, 3.69], "La17": [2.3, 3.26, 2.92], "La18": [10.43, 4.46, 5.61], "La19": [10.85, 5.68, 9.47], "La20": [4.13, 1.22, 0.53], "O21": [10.9, 0.72, 9.35], "O22": [4.3, 6.11, 5.93], "O23": [7.11, 6.42, 4.7], "O24": [6.88, 0.84, 7.22], "O25": [5.88, 3.31, 6.88], "O26": [1.76, 9.28, 9.64], "O27": [8.2, 0.31, 10.0], "O28": [4.76, 9.42, 2.6], "O29": [12.27, -0.19, 2.82], "O30": [6.24, 9.87, 10.7], "O31": [9.47, 3.77, 10.65], "O32": [1.03, 2.46, 6.84], "O33": [11.06, 7.54, 11.03], "O34": [10.6, 5.21, 3.43], "O35": [10.61, 9.65, 9.42], "O36": [6.36, 10.16, 8.28], "O37": [7.37, 7.7, 7.06], "O38": [9.0, 10.79, 2.36], "O39": [4.6, 4.47, 3.8], "O40": [3.07, 10.6, 7.9], "O41": [2.05, 1.42, 4.75], "O42": [12.03, 2.73, 4.66], "O43": [4.12, 8.09, 8.87], "O44": [1.0, 4.77, 1.53], "O45": [1.9, 1.77, 1.2], "O46": [6.54, 0.85, 1.4], "O47": [1.96, 8.95, 2.43], "O48": [4.11, 1.54, 3.18], "O49": [1.06, 5.03, 7.97], "O50": [8.48, 10.72, 6.93], "O51": [2.17, 5.01, 4.57], "O52": [11.52, 7.1, 7.72], "O53": [6.55, 3.22, 2.64], "O54": [7.26, 5.24, 10.86], "O55": [7.47, 9.0, 3.43], "O56": [11.27, 1.8, 1.48], "O57": [9.02, 2.71, 5.3], "O58": [3.42, 3.42, 8.47], "O59": [4.2, 3.59, 1.38], "O60": [4.5, 0.99, 5.71], "O61": [8.79, 9.69, -0.13], "O62": [8.8, 2.25, 1.72], "O63": [9.44, 6.7, 5.76], "O64": [9.03, 7.57, 9.39], "O65": [5.59, 0.6, 10.04], "O66": [7.43, 3.43, 8.99], "O67": [1.95, 6.67, 11.94], "O68": [12.51, -0.58, 11.76], "O69": [2.17, 8.09, 7.31], "O70": [0.2, 9.83, 6.65], "O71": [2.98, 1.52, 10.12], "O72": [0.68, 7.87, 5.06], "O73": [5.75, 5.52, 8.5], "O74": [10.85, 3.44, 7.93], "O75": [9.69, 9.52, 4.64], "O76": [3.6, 6.93, 3.56], "O77": [2.86, 10.77, 3.8], "O78": [0.92, 2.81, 9.33], "O79": [5.92, 5.64, 1.75], "O80": [5.99, 10.03, 5.71], "O81": [2.6, 4.29, 10.76], "O82": [3.07, 10.71, 0.98], "O83": [12.04, 4.78, 11.23], "O84": [7.89, 5.05, 6.98], "O85": [8.52, 6.01, 1.39], "O86": [11.41, 8.09, 2.69], "O87": [8.15, 0.09, 4.7], "O88": [11.52, 0.4, 5.7], "O89": [6.63, 7.78, 0.38], "O90": [7.19, 2.75, 11.6], "Si91": [0.62, 1.9, 5.38], "Si92": [2.9, 9.1, 8.48], "Si93": [7.22, 2.29, 1.43], "Si94": [6.64, 4.35, 7.83], "Si95": [7.87, 3.77, 10.53], "Si96": [0.68, 8.25, 6.63], "Si97": [6.78, -0.47, 9.98], "Si98": [7.84, 6.48, 6.12], "Si99": [3.25, 9.93, 2.38], "Si100": [8.46, 10.24, 3.81], "Si101": [5.3, 4.27, 2.32], "Si102": [7.05, 6.28, 0.76], "Si103": [0.5, 1.01, 1.19], "Si104": [1.53, 5.15, 11.66], "Si105": [9.93, 8.52, 10.4], "Si106": [0.46, 3.54, 7.94], "Si107": [3.66, 5.65, 4.53], "Si108": [6.85, 10.77, 6.81], "Si109": [3.55, 0.76, 4.46], "Si110": [2.51, 3.01, 9.75], "Cu111": [4.65, 7.92, 11.11]}}, "gap_in_hse06_ev": 5.77, "gap_in_r2scan_ev": 4.46, "levels": [{"charges": "+3/+2", "above_valence_edge_in_hse06_ev": 1.19, "below_conduction_edge_in_hse06_ev": 4.58, "above_valence_edge_in_r2scan_ev": 0.39, "notes_on_hse06": ["Here a carrier lies mainly on the film's atoms beyond the defect's first neighbours at charge +3, in a trap that the film has anyway or that the defect made."]}, {"charges": "+2/+1", "above_valence_edge_in_hse06_ev": 1.86, "below_conduction_edge_in_hse06_ev": 3.9, "above_valence_edge_in_r2scan_ev": 1.08}, {"charges": "+1/0", "above_valence_edge_in_hse06_ev": 4.65, "below_conduction_edge_in_hse06_ev": 1.12, "above_valence_edge_in_r2scan_ev": 3.83}, {"charges": "0/−1", "above_valence_edge_in_hse06_ev": 4.37, "below_conduction_edge_in_hse06_ev": 1.4, "above_valence_edge_in_r2scan_ev": 3.4}, {"charges": "+1/−1", "above_valence_edge_in_hse06_ev": 4.51, "below_conduction_edge_in_hse06_ev": 1.26, "above_valence_edge_in_r2scan_ev": 3.62}], "vertical_levels": [{"from_charge": "+2", "to_charge": "+1", "above_valence_edge_in_hse06_ev": 3.83, "below_conduction_edge_in_hse06_ev": 1.94}, {"from_charge": "+1", "to_charge": "+2", "above_valence_edge_in_hse06_ev": -0.37, "below_conduction_edge_in_hse06_ev": 6.14, "notes_on_hse06": ["Here it lies within the valence band."]}, {"from_charge": "0", "to_charge": "+1", "above_valence_edge_in_hse06_ev": 2.36, "below_conduction_edge_in_hse06_ev": 3.41}, {"from_charge": "0", "to_charge": "−1", "above_valence_edge_in_hse06_ev": 5.46, "below_conduction_edge_in_hse06_ev": 0.31}, {"from_charge": "−1", "to_charge": "0", "above_valence_edge_in_hse06_ev": 3.12, "below_conduction_edge_in_hse06_ev": 2.64}], "u_by_charge_in_hse06_ev": {"+1": 2.79, "0": -0.28}, "states_in_hse06": [{"charge": "+3", "unpaired_electrons": 2, "carriers": "some trapped elsewhere in the film", "lowest_of_the_charges_tried_at_fermi_levels": "below 1.19 eV", "formation_energy_in_r2scan_ev": -2.6, "correction_included_in_hse06_ev": 1.44, "bonds_of_the_added_Cu": "O at 1.94, O at 1.99, O at 2.00, O at 2.01 Å", "atoms_with_most_spin": [{"atom": "O38", "spin": 0.84, "from_the_added_atom_angstrom": 5.9, "bonds": "La at 2.42, La at 2.44, La at 2.60 Å"}, {"atom": "Cu111", "spin": 0.71}, {"atom": "O87", "spin": 0.11, "from_the_added_atom_angstrom": 6.4, "bonds": "Si at 1.63, La at 2.42, La at 2.57 Å"}], "other_minima": [{"uncorrected_energy_over_this_in_hse06_ev": 1.3, "unpaired_electrons": 0, "carriers": "on or beside the defect"}], "unpaired_electrons_tried_in_either_method": [0, 2], "starts": {"HSE06": 3, "r²SCAN": 19}, "largest_force_ev_per_angstrom": 0.032, "relaxed_positions_of_atoms_that_moved_over_0.15_angstrom": {"La1": [6.65, 7.54, 9.45], "La5": [9.72, 0.42, -0.03], "La6": [0.51, 9.22, 0.4], "La7": [9.22, 1.65, 8.33], "La9": [0.8, -0.05, 9.04], "La16": [10.2, 1.01, 3.78], "La18": [10.4, 4.35, 5.52], "La20": [4.19, 1.41, 0.52], "O21": [10.85, 0.84, 9.52], "O26": [2.2, 9.45, 10.0], "O27": [8.1, 0.24, 10.14], "O28": [4.79, 9.41, 2.76], "O29": [12.23, -0.49, 2.69], "O30": [6.03, 9.75, 10.68], "O36": [6.51, 10.1, 8.24], "O37": [7.45, 7.59, 7.17], "O38": [8.88, 10.92, 1.97], "O40": [2.93, 10.67, 7.82], "O41": [2.21, 1.56, 4.8], "O43": [4.23, 8.38, 9.01], "O45": [1.96, 1.55, 1.32], "O50": [8.77, 10.97, 7.13], "O56": [11.32, 1.74, 1.67], "O57": [9.01, 2.59, 5.17], "O60": [4.63, 0.81, 5.64], "O65": [5.46, 0.43, 9.96], "O69": [2.1, 8.11, 7.58], "O71": [3.07, 1.66, 10.19], "O72": [0.92, 7.91, 5.13], "O75": [9.51, 9.57, 4.73], "O77": [2.81, 10.88, 3.59], "O80": [6.92, 9.89, 5.64], "O81": [2.58, 4.44, 10.66], "O82": [3.46, 10.58, 0.84], "O87": [8.03, 0.02, 4.23], "O88": [11.73, 0.28, 5.56], "Si100": [8.01, 10.04, 4.36], "Si108": [7.18, 10.85, 6.94], "Cu111": [4.07, 9.39, 10.73]}}, {"charge": "+2", "unpaired_electrons": 1, "carriers": "on or beside the defect", "lowest_of_the_charges_tried_at_fermi_levels": "above 1.19 eV and below 1.86 eV", "formation_energy_in_r2scan_ev": -2.21, "correction_included_in_hse06_ev": 0.83, "bonds_of_the_added_Cu": "O at 1.93, O at 1.97, O at 2.00, O at 2.03 Å", "atoms_with_most_spin": [{"atom": "Cu111", "spin": 0.71}], "unpaired_electrons_tried_in_either_method": [1], "starts": {"HSE06": 1, "r²SCAN": 16}, "largest_force_ev_per_angstrom": 0.008, "relaxed_positions_of_atoms_that_moved_over_0.15_angstrom": {"La1": [6.75, 7.62, 9.54], "La3": [6.88, 10.06, 1.36], "La4": [5.4, 8.01, 4.51], "La5": [9.72, 0.33, -0.04], "La6": [0.5, 9.24, 0.41], "La7": [9.22, 1.59, 8.3], "La9": [0.82, -0.08, 9.02], "La11": [0.35, 10.1, 4.04], "La16": [10.07, 0.86, 3.61], "La18": [10.36, 4.28, 5.49], "La20": [4.18, 1.42, 0.54], "O26": [2.19, 9.42, 9.99], "O27": [8.08, 0.29, 10.15], "O29": [12.3, -0.47, 2.68], "O30": [5.99, 9.81, 10.77], "O33": [10.97, 7.57, 11.15], "O36": [6.48, 10.08, 8.33], "O37": [7.51, 7.6, 7.22], "O38": [9.0, 11.01, 1.71], "O43": [4.26, 8.36, 9.07], "O45": [1.95, 1.62, 1.26], "O50": [8.72, 10.89, 7.17], "O57": [8.95, 2.57, 5.2], "O60": [4.57, 0.85, 5.66], "O61": [8.46, 9.59, -0.53], "O64": [9.19, 7.4, 9.29], "O65": [5.46, 0.47, 9.99], "O69": [2.18, 8.11, 7.57], "O71": [3.06, 1.65, 10.18], "O72": [0.99, 7.94, 5.12], "O75": [9.46, 9.55, 4.77], "O77": [2.85, 10.83, 3.62], "O80": [6.84, 9.81, 5.71], "O81": [2.58, 4.43, 10.66], "O82": [3.36, 10.61, 0.84], "O86": [11.43, 8.13, 2.84], "O87": [7.94, -0.01, 4.36], "O88": [11.64, 0.25, 5.55], "Si100": [7.94, 10.01, 4.46], "Si108": [7.13, 10.78, 7.0], "Cu111": [4.06, 9.39, 10.77]}}, {"charge": "+1", "unpaired_electrons": 0, "carriers": "on or beside the defect", "lowest_of_the_charges_tried_at_fermi_levels": "above 1.86 eV and below 4.51 eV", "formation_energy_in_r2scan_ev": -1.13, "correction_included_in_hse06_ev": 0.28, "bonds_of_the_added_Cu": "O at 1.83, O at 1.87 Å", "other_minima": [{"uncorrected_energy_over_this_in_hse06_ev": 0.07, "unpaired_electrons": 0}], "unpaired_electrons_tried_in_either_method": [0, 2], "starts": {"HSE06": 2, "r²SCAN": 14}, "largest_force_ev_per_angstrom": 0.028, "relaxed_positions_of_atoms_that_moved_over_0.15_angstrom": {"La6": [0.55, 9.37, 0.41], "La12": [3.38, 5.69, 7.86], "O29": [12.32, -0.37, 2.69], "O43": [4.03, 8.08, 9.1], "O67": [2.12, 6.64, 11.89], "Cu111": [3.25, 7.37, 10.64]}}, {"charge": "0", "unpaired_electrons": 1, "carriers": "on or beside the defect", "formation_energy_in_r2scan_ev": 2.7, "bonds_of_the_added_Cu": "O at 1.97, La at 3.26, La at 3.42 Å", "atoms_with_most_spin": [{"atom": "Cu111", "spin": 0.56}, {"atom": "La1", "spin": 0.11, "from_the_added_atom_angstrom": 3.3, "bonds": "O at 2.44, O at 2.50, O at 2.52, O at 2.54, O at 2.63, O at 2.64, O at 2.71, O at 2.93, Cu at 3.26 Å"}], "unpaired_electrons_tried_in_either_method": [1], "starts": {"HSE06": 1, "r²SCAN": 19}, "largest_force_ev_per_angstrom": 0.034, "relaxed_positions_of_atoms_that_moved_over_0.15_angstrom": {"O43": [4.18, 8.19, 8.72], "O81": [2.55, 4.16, 10.83], "Cu111": [3.91, 6.79, 11.28]}}, {"charge": "−1", "unpaired_electrons": 0, "carriers": "on or beside the defect", "lowest_of_the_charges_tried_at_fermi_levels": "above 4.51 eV", "formation_energy_in_r2scan_ev": 6.1, "correction_included_in_hse06_ev": -0.03, "bonds_of_the_added_Cu": "O at 2.27, La at 3.02, La at 3.08 Å", "other_minima": [{"uncorrected_energy_over_this_in_hse06_ev": 0.37, "unpaired_electrons": 0}], "unpaired_electrons_tried_in_either_method": [0], "starts": {"HSE06": 2, "r²SCAN": 17}, "largest_force_ev_per_angstrom": 0.026, "relaxed_positions_of_atoms_that_moved_over_0.15_angstrom": {"La6": [0.93, 9.16, 0.17], "O26": [1.94, 9.38, 9.58], "O32": [1.06, 2.59, 6.76], "O40": [2.93, 10.74, 7.69], "O43": [4.28, 8.36, 8.4], "O44": [0.89, 4.7, 1.61], "O67": [1.92, 6.54, 12.04], "O81": [2.5, 4.09, 10.91], "Si92": [2.93, 9.22, 8.28], "Si104": [1.46, 5.03, 11.73], "Cu111": [3.92, 6.76, 11.0]}}]}